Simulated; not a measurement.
{"formula": "Sr3AcFe2O8", "space_group": "Amm2", "property": "band gap", "method": {"name": "HSE06, without phonons or spin–orbit coupling, but for the values that name the coupling", "program": "dft", "known_error": "In our tests on 44 magnetic insulators of 3d metals, HSE06 missed the measured gap, mostly an edge of absorption, by 0.7 eV on average, and was usually too wide."}, "notes": ["Whether the gap is direct is judged in the zone of the magnetic cell, which is 4 times as large as the crystal's primitive cell and folds its bands.", "HSE06 can hold up moments and open a false gap in a compound that is really a metal, as many with one d electron or a mixed valence are.", "That is with the moments along c, and is only an estimate, since a magnet's band edges may be other states in the two methods.", "The remaining notes are on the crystal's structure and ground state.", "r²SCAN+U can choose the wrong magnetic order, or give one to a crystal that really has none."], "caution": "The crystal's structure or ground state is in some doubt; see the notes after the results.", "structure": {"cell": {"a": 5.484, "b": 5.484, "c": 12.732}, "sites": [["Sr", "2a", 0, 0, 0], ["Sr", "2a", 0, 0, 0.2835], ["Sr", "2b", 0.5, 0, 0.4977], ["Fe", "2a", 0, 0, 0.6352], ["Fe", "2b", 0.5, 0, 0.1382], ["Ac", "2b", 0.5, 0, 0.7845], ["O", "2a", 0, 0, 0.4803], ["O", "2a", 0, 0, 0.8026], ["O", "2b", 0.5, 0, 0.3021], ["O", "2b", 0.5, 0, 0.9783], ["O", "8f", 0.2537, 0.2493, 0.1415]], "relaxed_in": "r²SCAN+U (U = 2.5 eV on Fe)", "starting_structure": "a guess, made by putting other elements into another crystal's structure, and relaxing or resizing it with learned potentials"}, "values": {"band_gap_eV": 0.93, "gap_type": "indirect, but nearly direct", "least_direct_gap_eV": 0.96, "band_gap_with_spin_orbit_eV": 0.93, "sizes_of_the_largest_moments_within_atomic_spheres_μB": {"Fe": 3.79, "O": 0.12}}, "ground_state": {"method": "r²SCAN+U", "program": "dft", "energy_above_hull_meV_per_atom": 4, "band_gap_eV": 0.42, "band_gap_with_spin_orbit_eV": 0.42, "magnetic_order": "antiferromagnetic"}, "notes_on_the_results": {"notes": ["Spin–orbit coupling doesn't change the gap in r²SCAN+U on this structure, and so is taken not to change HSE06's.", "The remaining notes are on the crystal's structure and ground state.", "In its magnetic order, a distortion shifts atoms by up to 0.07 Å, which is averaged out in the structure that is given."]}, "run_times": {"this_property": ["HSE06 single point with band energies, 2 runs (56 atoms, 6 k-points, bands at 3 k-points, spin-polarised): 2.8 to 3.1 min each on 32 vCPUs (Intel Xeon).", "PBEsol+U single point, 6 runs (56 atoms, 4 k-points, spin-polarised): 64 s to 1.7 min each on 4 vCPUs, summing to 8.5 min.", "PBEsol+U search for the lowest filling of the orbitals (56 atoms, 4 k-points, spin-polarised, light settings): 73 s on 4 vCPUs (Intel Xeon).", "Together these used 3.8 vCPU-hours."]}}